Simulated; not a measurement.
{"formula": "Tl3V2F7", "space_group": "I4/mmm", "property": "effective masses", "method": {"name": "r²SCAN+U without spin–orbit coupling or phonons, as the bare bands' conductivity masses, averaged over each edge's carriers at 300 K", "program": "The DFT code and BoltzTraP2 26.3.1"}, "notes": ["A carrier's mass is the harmonic mean over directions.", "The distance to the next band is the least at one k-point, among the states within 0.1 eV of the edge.", "The masses are averaged over magnetic domains.", "Spin–orbit coupling on its heavy atoms can change the masses markedly.", "The moments are held in their order, which a real crystal may have lost at 300 K. Another order, even of nearly the same energy, can halve or double a heavy mass.", "Values are capped at 50 mₑ. A heavier mass is only rough, and the interpolation's noise can make it far too light.", "These masses can depend strongly on the U, and with the same U two codes differed by a quarter in one of our tests. Real carriers in such a crystal may hop as small polarons, which are left out.", "The remaining notes are on the crystal's structure and ground state.", "In our tests on five chlorides and bromides, the gap in r²SCAN with a U was up to 1.5 eV too narrow. We have tested no fluoride, whose gap may be several eV too narrow.", "With spin–orbit coupling a gap in r²SCAN+U is usually too narrow, so it needn't be nearer the real one than the gap without.", "r²SCAN+U can choose the wrong magnetic order, or give one to a crystal that really has none."], "caution": "Some of these results are doubtful; see the notes after them.", "values": {"electron_mass_mₑ": 0.7, "electron_masses_by_direction_mₑ": {"in the ab plane": 0.49, "along c": 4.0}, "electron_density_of_states_mass_mₑ": 2.4, "effective_density_of_conduction_states_at_300_K_per_cm3": 9.4e+19, "distance_to_the_next_conduction_band_of_its_spin_eV": 0.0, "hole_mass_mₑ": "over 50", "hole_masses_by_direction_mₑ": {"in the ab plane": "over 50", "along c": "over 50"}, "hole_density_of_states_mass_mₑ": 49, "effective_density_of_valence_states_at_300_K_per_cm3": 8.6e+21, "distance_to_the_next_valence_band_of_its_spin_eV": 0.0}, "structure": {"cell": {"a": 4.167, "c": 22.324}, "sites": [["Tl", "2a", 0, 0, 0], ["Tl", "4e", 0, 0, 0.1875], ["V", "4e", 0, 0, 0.4055], ["F", "2b", 0, 0, 0.5], ["F", "4e", 0, 0, 0.313], ["F", "8g", 0, 0.5, 0.095]], "relaxed_in": "r²SCAN+U (U = 1 eV on V)", "starting_structure": "a calculated one from the Alexandria database"}, "ground_state": {"method": "r²SCAN+U", "program": "dft", "energy_above_hull_meV_per_atom": 18, "magnetic_order": "antiferromagnetic"}, "notes_on_the_results": {"notes": ["Holes: 82 mₑ in the ab plane and 360 along c, with a harmonic mean of 110. Their density-of-states mass, with all bands and valleys, is 48.9 mₑ. At the edge's own wavevector, the next band of its spin lies 0.04 eV lower. Among the states within 0.1 eV of the edge, that vertical distance falls to zero.", "The gap of these bands, 1.15 eV, is well under HSE06's, 1.98, but HSE06 can overstate the gaps of such compounds, so either may be the nearer.", "The magnetic cell is twice as large as the crystal's primitive cell. That folds the bands, so the next band can be the same one, brought from another wavevector.", "A check of the slopes at some points suggests that the interpolation makes the holes about 10% too heavy."], "on_the_method": {"known_error": "We have no test on magnets or on bands as narrow as its holes', whose masses depend strongly on the functional and the U, and whose real carriers often hop as small polarons."}}, "run_times": {"this_property": ["r²SCAN+U single point with band energies, 7 runs (24 atoms, 100 k-points, spin-polarised): from 26 s (bands at 1 k-point) to 3.7 min (bands at 320 k-points) on 16 vCPUs (Intel Xeon), summing to 11 min.", "BoltzTraP2, band interpolation and Boltzmann transport (24 atoms, 20 bands, 641 irreducible k-points): 25 s on 4 vCPUs (AMD EPYC).", "Together these used 3.1 vCPU-hours."]}}